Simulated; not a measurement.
{"material": "amorphous SiO₂/largely crystalline HfO₂ with an oxide layer of 75% Na and 25% Sn", "family": "dipole layers between amorphous silica and largely crystalline hafnia", "design": {"dopant": "Sn", "codopant": "Na", "share": 75}, "added_cations_1e14_per_cm2": {"Na": 5.44, "Sn": 1.81}, "method": "Learned potentials made this structure. NEP89 quenched the two films, and PET-MAD relaxed them, and then, with every mass set to 25 u, melted the middle of the stack at 5000 K, held it at 3200 K for 4.5 ps, cooled it to 1400 K in 9 ps and then to 100 K, and relaxed it. r²SCAN at 500 eV (PAW, Γ point, dipole correction) then relaxed it for up to 12 steps, towards 0.12 eV/Å. Atoms tagged 0 stayed where the potentials put them, and those tagged 2 moved as one body. The undoped stacks' and crystalline oxides' values were calculated beforehand in the DFT code, with the same PAW files. A threshold shift is the vacuum step of a blank, which is the same stack with a layer of HfO₂, less this stack's.", "check_against_measurements": "This method missed its check: for six elements, differences between mean shifts were 0.32 V off, where 0.25 was allowed and predicting no change gives 0.44. That supports a large change's direction, and not its size. The other quantities are unchecked. No measured shift was compared for Na. No measured shift was compared for Sn.", "limits": "There is no silicon channel, gate metal or fixed charge, and the layer was put at the interface by hand. The potentials have no explicit long-range electrostatics. PET-MAD's energies favour large dipoles more than r²SCAN's do, so it probably exaggerates differences between layers. The slab's free faces can set its gap. The melt's height is fixed by an assumed volume for each oxide, which the added thickness mostly repeats.", "note": "This is one small glass. Its step scatters from glass to glass by 0.6 to 1.2 V, depending on the layer, so only the mean of many is a prediction. A state's shares are as the DFT code divides it among the atoms, and another division would give other shares.", "zero_of_the_shifts": "The blank only adds HfO₂ to HfO₂, which should shift nothing, yet its vacuum step lies 0.26 ± 0.05 V from that of the stack with no layer, for an unknown cause. So the zero of these shifts is unsure by about that much, and those from the blank were mostly more negative than the measured ones.", "threshold_shift_of_all_cells_V": {"mean": -1.238, "standard_error": 0.077, "cells": 121, "mean_from_the_stack_with_no_layer": -0.966}, "r2SCAN": {"vacuum_step_hafnia_less_silica_eV": -0.412, "slab_gap_eV": 3.098, "highest_filled_state_shares": {"O": 0.93, "Si": 0.04, "Hf": 0.0, "Na": 0.03, "Sn": 0.0}, "lowest_empty_state_shares": {"O": 0.59, "Si": 0.02, "Hf": 0.03, "Na": 0.03, "Sn": 0.33}, "threshold_shift_V": -0.883, "largest_force_left_eV_per_angstrom": 0.084, "dopants": {"Na": {"effective_coordination_number": 3.87, "oxygen_bond_angstrom": 2.372, "share_of_its_oxygens_on_Si": 0.5, "share_of_its_oxygens_on_Hf": 0.54}, "Sn": {"effective_coordination_number": 4.33, "oxygen_bond_angstrom": 1.97, "share_of_its_oxygens_on_Si": 0.5, "share_of_its_oxygens_on_Hf": 0.5}}, "Si_O_Si_bridges": 43, "oxygens_on_one_Si": 10, "O_O_bonds": 0}, "structure_from_the_learned_potentials": {"cell_angstrom": [10.5, 10.5, 28.0], "elements": "O O Si O O O O Si O O O Si O O O Si O Si Si O O O O O O O Si O Si Si O O O Si O O Si O Si O Si O O O O Si O O Si O Si O O O O Si O O Si O O Si Si O O Si Si O Si Si O O O O Hf O O O O O O O O O Hf Hf O Hf Hf O O Hf O Hf O O O Hf O Hf Hf O O O O O O Hf Hf O O O Hf Hf O O Hf O Hf O O Hf O O O Hf O O O O Hf Hf O Hf O O O Hf O O O O Hf Hf Na O Na Sn Sn Na O O O O O Na O Na Na", "tags": "100010011000011001001011001001101010111110011001111100111000010011110011221211122212221211122112112121212221221112121211222212211112221121112121111111111111111", "positions_angstrom": [[6.404, 9.043, 9.726], [10.329, 9.98, 5.268], [3.38, 1.358, 5.971], [6.757, 5.049, 8.165], [0.784, 9.352, 9.703], [6.169, 8.656, 5.468], [4.841, 9.188, 7.65], [3.308, 8.715, 11.462], [5.028, 6.465, 13.034], [3.032, 5.545, 5.043], [8.821, 7.913, 5.344], [7.364, 7.682, 6.011], [7.902, 3.769, 6.196], [8.37, 7.266, 10.075], [10.076, 2.904, 10.904], [0.332, 0.782, 6.086], [10.494, 8.426, 7.376], [4.193, 2.088, 8.974], [10.331, 9.633, 8.465], [9.469, 2.91, 8.192], [10.218, 8.153, 11.758], [4.723, 3.605, 8.792], [5.479, 5.885, 10.268], [5.318, 0.894, 9.227], [10.488, 4.592, 6.488], [1.016, 7.548, 5.077], [0.449, 4.264, 10.553], [3.54, 8.05, 5.705], [9.413, 3.357, 6.631], [4.468, 5.99, 11.554], [8.095, 4.787, 14.226], [0.295, 0.471, 7.69], [9.954, 5.492, 11.078], [10.304, 8.426, 5.746], [3.28, 7.076, 11.21], [1.853, 0.997, 5.651], [0.467, 9.494, 11.276], [4.19, 4.403, 11.735], [4.458, 7.812, 13.897], [6.785, 2.551, 15.582], [9.966, 1.803, 12.137], [9.912, 2.078, 5.764], [6.963, 6.157, 5.708], [6.965, 3.617, 10.281], [0.866, 4.72, 9.04], [3.625, 4.202, 5.809], [1.872, 6.428, 7.208], [1.926, 9.427, 11.938], [7.738, 8.415, 9.087], [3.831, 9.409, 10.102], [5.941, 4.487, 9.472], [8.568, 2.17, 12.91], [3.558, 1.579, 7.578], [3.666, 2.724, 5.119], [5.52, 8.447, 14.884], [5.072, 9.77, 9.145], [4.28, 8.947, 12.721], [4.324, 0.111, 5.504], [2.386, 6.914, 5.725], [5.187, 4.408, 6.176], [7.48, 7.823, 7.611], [9.234, 6.938, 11.442], [4.714, 9.126, 6.049], [2.556, 3.998, 7.032], [10.007, 0.291, 11.496], [8.61, 6.332, 14.385], [3.119, 3.186, 11.619], [3.253, 2.209, 10.304], [6.7, 4.818, 6.554], [1.29, 4.928, 7.444], [10.222, 6.432, 14.665], [8.777, 9.678, 8.972], [6.597, 5.587, 22.893], [1.347, 8.341, 21.132], [3.201, 2.987, 17.686], [1.338, 5.613, 20.941], [3.102, 6.976, 19.08], [1.757, 9.838, 17.179], [10.342, 3.091, 15.412], [4.851, 8.343, 21.12], [4.849, 0.368, 20.936], [6.597, 0.337, 22.888], [6.78, 6.911, 18.348], [3.094, 5.588, 22.887], [10.1, 9.461, 21.43], [8.345, 1.624, 22.525], [3.053, 4.456, 19.197], [8.346, 6.873, 22.522], [1.491, 0.387, 18.806], [3.227, 1.591, 19.108], [2.859, 2.178, 15.854], [4.847, 1.626, 22.519], [4.846, 3.091, 21.13], [4.968, 0.452, 18.832], [6.581, 4.455, 19.27], [10.097, 8.025, 22.957], [4.876, 9.643, 17.234], [8.203, 0.219, 18.727], [6.595, 8.028, 22.944], [4.854, 5.806, 18.689], [4.846, 6.878, 22.514], [1.307, 4.73, 17.052], [6.594, 2.778, 22.954], [6.682, 1.635, 19.066], [1.343, 3.088, 21.129], [10.094, 5.584, 22.893], [8.353, 8.338, 21.132], [1.561, 6.178, 15.352], [10.092, 4.208, 21.422], [10.093, 2.776, 22.95], [4.873, 4.348, 17.273], [10.152, 4.385, 19.274], [8.36, 5.794, 18.831], [3.093, 4.209, 21.422], [10.106, 10.05, 19.186], [3.1, 8.027, 22.944], [3.194, 8.441, 17.621], [10.1, 0.335, 22.902], [10.139, 3.367, 17.512], [4.65, 7.056, 17.068], [3.094, 2.777, 22.95], [3.1, 9.46, 21.419], [8.352, 0.362, 20.944], [4.848, 5.613, 20.937], [10.009, 6.879, 18.681], [1.345, 1.624, 22.522], [3.101, 0.336, 22.886], [7.799, 7.138, 15.496], [8.706, 1.932, 17.621], [6.553, 9.642, 19.371], [6.658, 3.058, 17.648], [6.597, 4.209, 21.424], [8.343, 3.084, 21.13], [1.344, 6.875, 22.521], [1.116, 2.167, 17.99], [8.335, 4.489, 17.255], [8.344, 5.612, 20.941], [1.334, 5.938, 18.767], [4.95, 1.896, 17.358], [3.171, 9.614, 19.316], [1.342, 0.366, 20.941], [0.639, 1.762, 13.196], [6.603, 9.46, 21.419], [6.454, 8.204, 16.69], [4.808, 4.654, 14.864], [8.34, 6.755, 12.767], [8.774, 4.917, 8.997], [1.793, 2.784, 14.383], [8.48, 2.936, 14.77], [4.755, 0.778, 15.38], [1.599, 7.23, 17.052], [2.381, 4.658, 14.425], [3.036, 7.379, 14.582], [1.744, 4.072, 11.466], [7.903, 9.554, 17.124], [7.741, 4.322, 12.094], [3.219, 2.36, 12.976], [8.033, 1.782, 9.392], [10.125, 8.601, 17.143]]}, "structure_after_r2SCAN": {"cell_angstrom": [10.5, 10.5, 28.0], "elements": "O O Si O O O O Si O O O Si O O O Si O Si Si O O O O O O O Si O Si Si O O O Si O O Si O Si O Si O O O O Si O O Si O Si O O O O Si O O Si O O Si Si O O Si Si O Si Si O O O O Hf O O O O O O O O O Hf Hf O Hf Hf O O Hf O Hf O O O Hf O Hf Hf O O O O O O Hf Hf O O O Hf Hf O O Hf O Hf O O Hf O O O Hf O O O O Hf Hf O Hf O O O Hf O O O O Hf Hf Na O Na Sn Sn Na O O O O O Na O Na Na", "tags": "100010011000011001001011001001101010111110011001111100111000010011110011221211122212221211122112112121212221221112121211222212211112221121112121111111111111111", "positions_angstrom": [[6.439, 9.017, 9.724], [10.329, 9.98, 5.268], [3.38, 1.358, 5.971], [6.757, 5.049, 8.165], [0.861, 9.332, 9.644], [6.169, 8.656, 5.468], [4.841, 9.188, 7.65], [3.431, 8.625, 11.534], [5.208, 6.31, 12.977], [3.032, 5.545, 5.043], [8.821, 7.913, 5.344], [7.364, 7.682, 6.011], [7.902, 3.769, 6.196], [8.396, 7.205, 10.081], [10.21, 2.747, 10.84], [0.332, 0.782, 6.086], [10.494, 8.426, 7.376], [4.215, 2.072, 8.957], [10.331, 9.633, 8.465], [9.469, 2.91, 8.192], [10.372, 7.986, 11.64], [4.723, 3.605, 8.792], [5.552, 5.872, 10.232], [5.339, 0.874, 9.207], [10.488, 4.592, 6.488], [1.016, 7.548, 5.077], [0.516, 4.15, 10.527], [3.54, 8.05, 5.705], [9.413, 3.357, 6.631], [4.562, 5.907, 11.527], [8.45, 4.548, 14.148], [0.295, 0.471, 7.69], [9.964, 5.346, 11.014], [10.304, 8.426, 5.746], [3.372, 6.999, 11.25], [1.853, 0.997, 5.651], [0.589, 9.367, 11.232], [4.262, 4.324, 11.599], [4.715, 7.617, 13.923], [7.161, 2.217, 15.544], [10.167, 1.66, 12.097], [9.912, 2.078, 5.764], [6.963, 6.157, 5.708], [6.999, 3.571, 10.246], [0.922, 4.665, 9.028], [3.625, 4.202, 5.809], [1.872, 6.428, 7.208], [2.022, 9.311, 11.947], [7.766, 8.368, 9.104], [3.926, 9.361, 10.18], [5.963, 4.457, 9.466], [8.799, 2.01, 12.903], [3.558, 1.579, 7.578], [3.666, 2.724, 5.119], [5.87, 8.174, 14.85], [5.103, 9.744, 9.157], [4.394, 8.805, 12.816], [4.324, 0.111, 5.504], [2.386, 6.914, 5.725], [5.187, 4.408, 6.176], [7.48, 7.823, 7.611], [9.32, 6.816, 11.405], [4.714, 9.126, 6.049], [2.556, 3.998, 7.032], [10.116, 0.137, 11.501], [8.931, 6.092, 14.336], [3.179, 3.122, 11.564], [3.226, 2.166, 10.234], [6.7, 4.818, 6.554], [1.29, 4.928, 7.444], [10.545, 6.19, 14.58], [8.799, 9.643, 9.005], [7.021, 5.124, 22.829], [1.771, 7.878, 21.069], [3.613, 2.545, 17.63], [1.763, 5.151, 20.877], [3.523, 6.531, 19.014], [2.202, 9.447, 17.096], [10.705, 2.762, 15.357], [5.275, 7.88, 21.057], [5.274, -0.095, 20.872], [7.021, -0.126, 22.825], [7.179, 6.481, 18.307], [3.519, 5.126, 22.823], [10.524, 8.998, 21.366], [8.769, 1.161, 22.462], [3.449, 4.008, 19.124], [8.77, 6.41, 22.459], [1.906, -0.046, 18.742], [3.634, 1.152, 19.051], [3.267, 1.874, 15.733], [5.271, 1.163, 22.456], [5.27, 2.629, 21.066], [5.373, 0.015, 18.784], [7.009, 4.015, 19.207], [10.521, 7.563, 22.894], [5.261, 9.226, 17.187], [8.622, -0.202, 18.681], [7.019, 7.566, 22.881], [5.267, 5.377, 18.634], [5.271, 6.415, 22.45], [1.662, 4.359, 16.978], [7.019, 2.316, 22.89], [7.08, 1.192, 19.018], [1.767, 2.626, 21.066], [10.518, 5.121, 22.829], [8.777, 7.875, 21.069], [1.853, 5.877, 15.335], [10.516, 3.745, 21.359], [10.518, 2.314, 22.887], [5.28, 3.918, 17.237], [10.561, 3.942, 19.214], [8.763, 5.356, 18.773], [3.517, 3.746, 21.359], [10.528, 9.614, 19.113], [3.524, 7.565, 22.88], [3.588, 8.007, 17.547], [10.524, -0.127, 22.838], [10.557, 2.938, 17.466], [5.057, 6.613, 16.991], [3.518, 2.315, 22.886], [3.524, 8.998, 21.355], [8.776, -0.1, 20.881], [5.272, 5.15, 20.874], [10.397, 6.447, 18.659], [1.769, 1.162, 22.458], [3.525, -0.126, 22.823], [8.14, 6.812, 15.505], [9.121, 1.517, 17.603], [6.967, 9.188, 19.29], [7.054, 2.621, 17.611], [7.021, 3.747, 21.36], [8.767, 2.622, 21.066], [1.768, 6.412, 22.458], [1.541, 1.729, 17.889], [8.754, 4.069, 17.159], [8.768, 5.15, 20.877], [1.737, 5.51, 18.734], [5.352, 1.456, 17.298], [3.573, 9.162, 19.248], [1.766, -0.097, 20.877], [0.916, 1.651, 13.056], [7.027, 8.998, 21.355], [6.83, 7.842, 16.697], [5.069, 4.465, 14.965], [8.531, 6.627, 12.79], [8.762, 4.876, 9.032], [2.114, 2.514, 14.344], [8.824, 2.733, 14.774], [5.127, 0.332, 15.324], [1.937, 6.844, 17.065], [2.687, 4.4, 14.378], [3.342, 7.149, 14.686], [1.801, 4.019, 11.47], [8.318, 9.173, 17.062], [7.804, 4.079, 12.117], [3.444, 2.229, 12.849], [8.102, 1.747, 9.45], [10.515, 8.212, 17.114]]}, "run_times": ["melt and quench of 2 cells with the learned potential PET-MAD, 64 runs (159 atoms): 3,221 to 5,228 s each on 4 vCPUs (AMD EPYC, Intel Xeon).", "r²SCAN relaxation, 124 runs (159 atoms): 97 to 925 s each on 16 vCPUs (AMD EPYC, Intel Xeon).", "HSE06 single point, 4 runs (159 atoms): 355 to 766 s each on 16 vCPUs (AMD EPYC, Intel Xeon)."]}